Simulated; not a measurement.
{"material": "amorphous Si₃₈Te₃₇Se₂₅", "family": "selector and phase-change alloys", "design": {"base": "Te", "second": "Se", "second_percent": 25, "third": "Si", "third_percent": 38, "fourth": null, "fourth_percent": 0}, "nominal_atomic_percent": {"Se": 25.0, "Si": 38.0, "Te": 37.0}, "method": "One cell of this glass, which learned potentials quenched from the melt and DFT then relaxed. One cell's values scatter about the glass's. The melts were cooled under a load, which was chosen to bring six trial glasses near their measured densities. So fast a quench leaves more disorder than a real glass has, and the composition may really crystallise or unmix. VASP then calculated the cells in r²SCAN+rVV10 at one k-point, without spin. A cell counts as relaxed if no force is over 0.15 eV/Å. A learned potential proposes how the ions follow a strain or a field, and directions in which it slides are pinned. That can leave one cell's modulus a fifth too high. The moduli are Voigt's averages, an upper bound. Neighbours are counted within 0.4 Å of the sum of their covalent radii but not across four-membered rings, and their means are over the atoms. The mean bond length averages each kind of bond's median. The formation energy is from the elements' crystals and molecules, whose runs had their own cutoff and k-meshes, with no correction. The electrons' responses are plain r²SCAN's. The spectrum is of independent electrons on a finer mesh, with the empty bands raised by HSE06's shift. Tauc's line is fitted where α is 100,000 to 400,000 per cm. The index is at 1550 nm, from that spectrum alone. The index leaves out the defects' absorption, below the Tauc gap or under 0.25 eV in r²SCAN. A nearly gapless cell's index can be a fifth from the others'.", "check_against_measurements": {"summary": "Against measurements on chalcogenide films and glasses, this method's mean error, and its root-mean-square error in a change, were: density 3% low and 4% (32 cases, and 1 with no value); Young's modulus 14% low and 20% (32 cases); index 7% high and 11% (18 cases); dielectric constant κ 4% high and 24% (8 cases, and 2 with no value); Tauc gap 22% low and 29% (27 cases). Over amorphous materials of all sorts, they were 1% high and 2% for 50 bond lengths, and 1% high and 13% for 53 coordination numbers. Between like materials the Tauc gap did no better than predicting no change. There were too few cases to judge dielectric constant κ. No formation energy or thermal conductivity was compared.", "properties": {"density": {"bar": "met", "least_change_taken_as_resolved": "10%"}, "Young's modulus": {"bar": "missed, with an error in a change of 20%, against a bar of 13% and 44% for predicting no change", "least_change_taken_as_resolved": "22%"}, "refractive index": {"bar": "missed, with an error in a change of 11%, against a bar of 3.5% and 22% for predicting no change", "least_change_taken_as_resolved": "13%"}, "mean bond length": {"bar": "missed, with an error in a change of 2.7% among films, against a bar of 2% and 22% for predicting no change", "least_change_taken_as_resolved": "4%"}, "mean coordination number": {"bar": "missed, with an error in a change of 13% (15% among films), against a bar of 10% and 69% for predicting no change", "least_change_taken_as_resolved": "17%"}}, "failed": {"Tauc gap, between like materials": "an error in a change of 29%, against a bar of 9% and 24% for predicting no change"}}, "atoms_in_the_cell": {"Se": 25, "Si": 38, "Te": 37}, "density_g_per_cm3": 3.907, "youngs_modulus_gpa": 18.86, "mean_coordination": 2.78, "mean_bond_length_angstrom": 2.428, "formation_energy_ev_per_atom": -0.136, "static_dielectric_constant": 8.139, "refractive_index": 2.575, "tauc_gap_ev": 1.649, "bulk_modulus_gpa": 13.894, "shear_modulus_gpa": 7.403, "electronic_dielectric_constant": 6.446, "hse06_gap_between_levels_at_gamma_ev": 1.37, "failures": [], "structure_from_the_learned_potential": {"cubic_cell_side_angstrom": 14.967, "positions_angstrom": {"Se": [[3.991, 7.741, 12.949], [9.41, 6.654, 6.707], [8.408, 4.654, 12.076], [1.336, 8.934, 7.687], [1.312, 9.239, 11.62], [2.623, 6.099, 9.843], [8.927, 3.885, 1.734], [0.241, 5.274, 7.138], [13.884, 7.051, 9.848], [7.915, 14.601, 2.13], [0.722, 12.692, 8.876], [4.233, 10.175, 4.7], [8.423, 12.135, 13.792], [12.827, 8.177, 6.515], [6.121, 0.201, 13.655], [0.822, 11.76, 4.725], [9.904, 9.722, 5.023], [3.209, 6.6, 5.226], [10.758, 7.947, 9.725], [6.643, 7.492, 4.09], [12.079, 11.859, 8.902], [9.947, 11.31, 1.653], [0.623, 5.638, 12.893], [10.624, 7.336, 1.538], [13.031, 9.748, 2.954]], "Si": [[4.106, 1.778, 6.908], [9.535, 4.801, 3.727], [4.521, 5.942, 14.269], [1.453, 8.056, 5.565], [8.347, 6.132, 13.854], [11.351, 2.779, 8.478], [2.42, 14.197, 9.142], [10.741, 4.955, 12.033], [0.857, 6.924, 8.658], [9.992, 5.439, 0.421], [11.656, 14.006, 9.701], [4.911, 14.601, 11.776], [7.924, 5.878, 5.13], [2.598, 14.748, 11.476], [1.581, 4.41, 14.572], [1.999, 9.86, 4.214], [14.421, 6.833, 5.564], [8.258, 2.453, 6.597], [11.065, 7.298, 11.906], [13.126, 11.113, 10.829], [6.08, 13.34, 2.765], [4.918, 8.109, 5.513], [11.326, 6.314, 3.49], [1.336, 1.716, 1.934], [4.053, 1.726, 4.557], [9.048, 12.842, 3.103], [9.365, 12.24, 11.686], [14.799, 11.224, 2.713], [14.744, 12.831, 10.98], [6.256, 12.869, 13.806], [5.563, 0.257, 7.92], [14.069, 8.904, 11.186], [10.94, 7.726, 5.323], [11.189, 10.95, 3.545], [8.608, 8.568, 10.307], [6.685, 3.967, 5.762], [2.878, 2.724, 13.654], [2.107, 7.073, 11.868]], "Te": [[5.94, 1.288, 10.194], [1.522, 9.599, 1.765], [11.112, 13.297, 4.508], [8.988, 8.443, 12.951], [12.023, 0.491, 7.664], [5.162, 11.885, 0.871], [1.782, 1.238, 7.705], [1.469, 12.923, 12.816], [14.128, 13.182, 1.306], [3.331, 1.01, 0.532], [7.184, 11.805, 4.428], [4.404, 13.008, 8.06], [6.72, 7.102, 9.498], [5.486, 9.001, 7.821], [13.299, 14.823, 11.42], [2.985, 5.622, 1.264], [1.844, 2.919, 4.108], [14.834, 0.11, 3.199], [14.675, 3.104, 0.638], [13.786, 5.644, 3.425], [8.935, 3.304, 8.844], [8.264, 10.966, 9.753], [10.292, 2.628, 4.941], [11.718, 4.124, 14.171], [9.342, 14.495, 10.599], [6.54, 6.764, 0.497], [4.946, 4.087, 7.582], [12.333, 3.925, 6.43], [3.901, 14.287, 3.754], [1.568, 2.063, 11.619], [11.477, 11.341, 12.734], [5.891, 3.103, 3.515], [12.379, 3.574, 10.631], [4.937, 3.934, 12.812], [7.653, 0.008, 6.489], [5.228, 12.132, 11.649], [12.972, 8.08, 13.308]]}}, "structure_relaxed_by_dft": {"cubic_cell_side_angstrom": 14.887, "positions_angstrom": {"Se": [[4.042, 7.864, 13.26], [9.339, 6.416, 6.696], [8.396, 4.749, 11.826], [1.471, 8.922, 7.548], [1.37, 9.469, 11.939], [2.855, 6.459, 10.101], [9.06, 3.698, 1.52], [0.547, 5.2, 7.601], [14.002, 7.259, 9.931], [7.758, 14.404, 2.193], [0.674, 12.628, 8.972], [4.108, 9.936, 4.544], [8.34, 12.197, 13.705], [12.821, 8.009, 6.5], [6.027, 0.204, 13.601], [0.814, 11.529, 4.547], [9.821, 9.381, 4.963], [3.2, 6.405, 5.226], [10.759, 8.171, 9.672], [6.64, 7.312, 4.048], [12.029, 11.969, 8.928], [9.784, 11.122, 1.667], [0.604, 5.854, 13.038], [10.616, 7.138, 1.617], [12.907, 9.544, 2.899]], "Si": [[4.0, 1.742, 6.865], [9.511, 4.487, 3.628], [4.573, 5.948, 14.397], [1.321, 7.745, 5.558], [8.368, 6.132, 13.686], [11.468, 3.06, 8.023], [2.346, 14.153, 9.127], [10.731, 5.052, 11.766], [1.085, 7.048, 8.782], [10.031, 5.378, 0.313], [11.673, 14.19, 9.578], [4.878, 14.569, 11.678], [7.922, 5.659, 5.046], [2.582, 14.83, 11.405], [1.594, 4.47, 14.565], [1.861, 9.514, 4.104], [14.253, 6.309, 5.838], [8.17, 2.271, 6.418], [11.021, 7.411, 11.816], [13.043, 11.239, 10.876], [5.93, 13.144, 2.803], [4.878, 7.937, 5.416], [11.372, 5.965, 3.549], [1.24, 1.66, 1.885], [3.926, 1.688, 4.519], [8.904, 12.638, 3.14], [9.308, 12.371, 11.602], [14.651, 11.009, 2.579], [14.632, 12.952, 11.06], [6.144, 12.799, 13.743], [5.448, 0.224, 7.882], [14.111, 9.094, 11.259], [10.946, 7.425, 5.346], [11.055, 10.703, 3.534], [8.572, 8.695, 10.237], [6.602, 3.813, 5.698], [2.88, 2.812, 13.597], [2.159, 7.295, 12.109]], "Te": [[5.941, 1.324, 10.105], [1.398, 9.312, 1.626], [10.976, 13.04, 4.549], [8.915, 8.519, 12.86], [12.178, 0.651, 7.496], [5.037, 11.738, 0.855], [1.662, 1.186, 7.61], [1.415, 13.176, 12.913], [13.837, 12.986, 1.265], [3.272, 1.025, 0.516], [7.026, 11.588, 4.458], [4.293, 12.903, 8.078], [6.71, 7.16, 9.46], [5.439, 8.936, 7.716], [13.238, 0.105, 11.367], [3.025, 5.521, 1.443], [1.672, 2.831, 4.096], [14.654, 0.015, 3.086], [14.57, 3.085, 0.539], [13.879, 5.769, 3.286], [9.018, 3.148, 8.623], [8.224, 11.097, 9.656], [9.849, 2.154, 4.57], [11.714, 4.103, 13.849], [9.321, 14.618, 10.457], [6.697, 6.631, 0.607], [4.886, 4.031, 7.543], [12.543, 4.097, 5.936], [3.742, 14.174, 3.674], [1.676, 2.275, 11.457], [11.353, 11.382, 12.729], [5.732, 3.054, 3.444], [12.394, 3.86, 10.266], [5.013, 3.972, 12.906], [7.48, 14.745, 6.457], [5.066, 12.055, 11.617], [12.876, 8.222, 13.301]]}}, "run_times": ["melt and quench on a learned NEP in LAMMPS, and an anneal on PET-MAD-S 1.6, 6 runs (100 atoms): 697 to 764 s each on 4 vCPUs (AMD EPYC).", "r²SCAN+rVV10 relaxation in VASP, 6 runs (100 atoms): 207 to 1,404 s each on 16 vCPUs (AMD EPYC, Intel Xeon).", "r²SCAN response to a field in VASP, 4 runs (100 atoms): 1,124 to 1,487 s each on 16 vCPUs (Intel Xeon).", "r²SCAN+rVV10 force constants in VASP, 4 runs (100 atoms): 424 to 821 s each on 16 vCPUs (AMD EPYC).", "r²SCAN+rVV10 elastic constants in VASP, 6 runs (100 atoms): 820 to 1,220 s each on 16 vCPUs (AMD EPYC, Intel Xeon).", "HSE06 levels in VASP, 4 runs (100 atoms): 105 to 187 s each on 16 vCPUs (AMD EPYC, Intel Xeon).", "r²SCAN optical spectrum in VASP, 4 runs (100 atoms): 370 to 705 s each on 16 vCPUs (AMD EPYC)."]}